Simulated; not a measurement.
{"formula": "Mg8NiAg2", "space_group": "C2/m", "property": "relaxed structure and formation energy", "method": {"name": "r²SCAN", "program": "dft", "known_error": "On alloys and other crystals with few anions or none in our tests, it missed measured formation enthalpies by 0.05 eV per atom and volumes by 1.5% on average. Its competing phases and elements may have used any of our builds. Put on one zero, their energies agreed within 0.13 meV per atom in nine of ten, but about one magnetic run in fifty ended in another state."}, "notes": ["A learned potential took the relaxation's first steps, and DFT finished it. No distortion of lower symmetry was looked for, except any that an order of spins or orbitals brings, so the crystal may be unstable against one.", "The hull is built from a list of measured and predicted phases of these elements, in the same method. Most of those were relaxed by a learned potential and then loosely by DFT, which in a few left the potential's cell as it was.", "In our tests the cohesive energies of 22 transition metals missed by 0.4 eV per atom on average, and a compound carries its elements' errors in proportion.", "The states at the Fermi level are averaged over about 0.1 eV.", "A label such as Mg1 counts that element's sites, in the structure's order.", "The formation energy is relative to hcp Mg, ferromagnetic fcc Ni and fcc Ag.", "Our list of phases has no other structure of this formula, so none was compared."], "values": {"formation_energy_eV_per_atom": -0.082, "energy_above_hull_meV_per_atom": 47, "cohesive_energy_eV_per_atom": 2.27, "band_gap_eV": 0.0, "states_at_fermi_level_per_eV_per_atom": 0.35, "unenhanced_sommerfeld_coefficient_mJ_per_K2_per_mol_of_atoms": 0.83, "density_g_per_cm3": 3.67, "volume_Å3_per_atom": 19.3, "magnetic_order": "none", "dimensions_of_bonding": 3, "is_polar": false, "nearest_neighbours_Å": {"Mg–Ni": 2.58, "Mg–Ag": 2.81}, "neighbours": {"Mg1": "1 Ni at 2.58 Å, 3 Ag (2 at 2.85 and 1 at 3.51 Å) and 6 Mg at 2.96 to 3.09 Å", "Mg2": "1 Ni at 2.58 Å, 3 Ag (1 at 2.81 and 2 at 2.95 Å) and 6 Mg at 3.01 to 3.06 Å", "Mg3": "3 Ag (1 at 2.82 and 2 at 2.99 Å) and 8 Mg at 3.01 to 3.11 Å", "Mg4": "2 Ni at 2.80 Å, 2 Ag at 2.83 and 3.33 Å and 8 Mg at 2.96 to 3.47 Å", "Ni": "8 Mg (4 at 2.58 and 4 at 2.80 Å) [distorted cube]", "Ag": "11 Mg at 2.81 to 3.51 Å"}, "lowest_mixture_of_other_formulas": [{"formula": "Mg26Ag7", "space_group": "Fm-3", "share_of_atoms": 0.5, "formation_energy_eV_per_atom": -0.117, "structure_is_from": "the Materials Project"}, {"formula": "Mg2Ni", "space_group": "P6_222", "share_of_atoms": 0.273, "formation_energy_eV_per_atom": -0.123, "structure_is_from": "the Materials Project"}, {"formula": "Mg2Ag", "space_group": "Fd-3m", "share_of_atoms": 0.227, "formation_energy_eV_per_atom": -0.16, "structure_is_from": "Alexandria"}], "energy_above_that_mixture_meV_per_atom": 47}, "structure": {"cell": {"a": 15.163, "b": 4.673, "c": 6.488, "beta": 112.51}, "sites": [["Mg", "4i", 0.1054, 0, 0.4198], ["Mg", "4i", 0.155, 0, 0.9236], ["Mg", "4i", 0.3146, 0, 0.7554], ["Mg", "4i", 0.4823, 0, 0.2192], ["Ni", "2a", 0, 0, 0], ["Ag", "4i", 0.3176, 0, 0.3233]], "relaxed_in": "r²SCAN", "before_relaxation": {"source": "a calculated one from the Alexandria database", "space_group": "C2/m", "cell": {"a": 15.208, "b": 4.69, "c": 6.629, "beta": 113.19}, "sites": [["Mg", "4i", 0.104, 0, 0.4203], ["Mg", "4i", 0.1561, 0, 0.9226], ["Mg", "4i", 0.3155, 0, 0.7551], ["Mg", "4i", 0.4815, 0, 0.2175], ["Ni", "2a", 0, 0, 0], ["Ag", "4i", 0.3178, 0, 0.3269]]}}, "notes_on_the_results": {"notes": ["No lower state came from starting with parallel or opposed spins."]}, "run_times": {"relaxation_and_ground_state": ["The learned potential PET-OMat, first guess at the structure, which DFT may not use (11 atoms): 9 s on 4 vCPUs (Intel Xeon).", "r²SCAN single point, 5 runs (11 atoms): from 19 s (192 k-points, light settings) to 27 s (160 k-points, light settings) on 4 vCPUs (Intel Xeon), summing to 1.9 min.", "r²SCAN single point, 7 runs: from 10 s (11 atoms, 160 k-points, spin-polarised, light settings) to 62 s (22 atoms, 120 k-points, spin-polarised, light settings) on 16 vCPUs (Intel Xeon), summing to 3.6 min.", "r²SCAN relaxation, 2 runs (11 atoms): 18 s (200 k-points, 5 steps) and 34 s (480 k-points, 4 steps) on 16 vCPUs (Intel Xeon).", "r²SCAN single point with band energies (11 atoms, 243 k-points, bands at 296 k-points): 9 s on 16 vCPUs (Intel Xeon).", "Together these used 83 vCPU-minutes."]}}